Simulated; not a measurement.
{"formula": "MoO2Cl2·H2O", "space_group": "Pmn2_1", "property": "band gap", "method": {"name": "HSE06, without phonons or spin–orbit coupling, but for the values that name the coupling", "program": "dft", "known_error": "In our tests on 25 oxides of early transition metals to which it gave 2 to 4 eV, HSE06 missed the measured gap, mostly an edge of absorption, by 0.4 eV on average, and was usually too wide."}, "notes": ["Coordinates of k are in the reciprocal axes of the conventional cell."], "values": {"band_gap_eV": 3.49, "gap_type": "direct", "valence_top_at": "Γ", "conduction_bottom_at": "Γ", "least_direct_gap_eV": 3.49, "band_gap_with_spin_orbit_eV": 3.48}, "structure": {"cell": {"a": 9.088, "b": 3.864, "c": 6.831}, "sites": [["Mo", "2a", 0, 0.1929, 0], ["O", "2a", 0, 0.2403, 0.2435], ["O", "2a", 0, 0.2476, 0.6676], ["O", "2a", 0, 0.7458, 0.9695], ["H", "4b", 0.0858, 0.3271, 0.5963], ["Cl", "4b", 0.2504, 0.2696, 0.9376]], "relaxed_in": "r²SCAN+rVV10", "starting_structure": "a calculated one from the Materials Project"}, "ground_state": {"method": "r²SCAN+rVV10", "program": "dft", "energy_above_hull_meV_per_atom": 0, "band_gap_eV": 2.64, "magnetic_order": "none"}, "notes_on_the_results": {"notes": ["The valence bands are as high at the zone-boundary point k = (0.5, 0.5, 0.5), to within 0.01 eV.", "The gap with spin–orbit coupling is HSE06's, less the 0.01 eV that the coupling takes from the gap in r²SCAN on this structure."]}, "run_times": {"this_property": ["HSE06 single point with band energies (16 atoms, 54 k-points, bands at 7 k-points): 28 s on 16 vCPUs (AMD EPYC).", "r²SCAN single point, 2 runs (16 atoms): 9 s (40 k-points) and 20 s (168 k-points) on 4 vCPUs (AMD EPYC).", "r²SCAN single point with band energies (16 atoms, 40 k-points, bands at 74 k-points): 10 s on 16 vCPUs (AMD EPYC).", "r²SCAN single point with band energies (16 atoms, 40 k-points, bands at 38 k-points): 20 s on 4 vCPUs (AMD EPYC).", "r²SCAN+SOC single point with band energies (16 atoms, 40 k-points, with a search for the band edges over many further k-points): 54 s on 16 vCPUs (AMD EPYC).", "Together these used 28 vCPU-minutes.", "Of these, the runs added for a study of the band edges with spin–orbit coupling (methods run: r²SCAN, r²SCAN+SOC) used 20 vCPU-minutes.", "A calculation may also rest on runs that weren't added for it."]}}